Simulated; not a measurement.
{"formula": "C17H17ClN2O3", "space_group": "P-1", "property": "point defect", "of": {"defect": "Cl vacancy"}, "method": {"name": "DD-RSH-CAM supercell at one k-point, with the atoms held where r²SCAN+rVV10 left them after a search in PBEsol, and corrected for its size", "program": "VASP 6.6.1, with our DFT code for the band gap and the permittivities, and pydefect 0.10.1 for the correction", "known_error": "Seven anion vacancies' levels were 0.2 eV from measured ones on average."}, "notes": ["Charges from +3 to −1 were calculated, in a supercell of 160 atoms whose images lie 10.7 Å apart. There, at one mean-value k-point, away from Γ, VASP relaxed eight defect structures with PBEsol, and then, with r²SCAN+rVV10, the best at each charge that the defect held. A relaxation stops, often at its first step in the second functional, once it is predicted to gain under 4 meV more in the first or 8 meV in the second, and that gain is counted. One that runs out of steps may have up to 50 meV left. The size correction (after Kumagai and Oba) uses a static permittivity of 3.1 to 3.6 by axis.", "In our tests on nine oxides of Zn, Cd or main-group metals, DD-RSH-CAM's gap was always wider than the measured one, by 0.7 eV on average. So this gap may be too wide, and levels may lie nearer one edge or both than is given.", "The remaining notes are on the crystal's structure and ground state.", "In a crystal of molecules, the gap in r²SCAN+rVV10 was typically 35 to 45% narrower than by G₀W₀ in our tests."], "caution": "Some of these results are doubtful; see the notes after them.", "structure": {"cell": {"a": 8.297, "b": 9.509, "c": 11.107, "alpha": 112.41, "beta": 97.36, "gamma": 106.4}, "sites": [["C", "2i", 0.0124, 0.4633, 0.2704], ["C", "2i", 0.1009, 0.9589, 0.3169], ["C", "2i", 0.0781, 0.1029, 0.6707], ["C", "2i", 0.1038, 0.5289, 0.8399], ["C", "2i", 0.1259, 0.2681, 0.6715], ["C", "2i", 0.1493, 0.6498, 0.9719], ["C", "2i", 0.1649, 0.3999, 0.8151], ["C", "2i", 0.1788, 0.8751, 0.6742], ["C", "2i", 0.1951, 0.0293, 0.665], ["C", "2i", 0.2527, 0.6448, 0.0776], ["C", "2i", 0.3127, 0.2299, 0.1803], ["C", "2i", 0.3006, 0.1063, 0.235], ["C", "2i", 0.2668, 0.3942, 0.922], ["C", "2i", 0.2786, 0.2976, 0.611], ["C", "2i", 0.311, 0.5158, 0.0527], ["C", "2i", 0.307, 0.4174, 0.5648], ["C", "2i", 0.3934, 0.2189, 0.6141], ["H", "2i", 0.0132, 0.2681, 0.6091], ["H", "2i", 0.0404, 0.3517, 0.2312], ["H", "2i", 0.0449, 0.533, 0.6456], ["H", "2i", 0.045, 0.8035, 0.661], ["H", "2i", 0.1001, 0.7486, 0.9914], ["H", "2i", 0.1368, 0.5654, 0.3114], ["H", "2i", 0.2083, 0.1826, 0.0887], ["H", "2i", 0.2378, 0.8042, 0.604], ["H", "2i", 0.3079, 0.3419, 0.2556], ["H", "2i", 0.2855, 0.7403, 0.179], ["H", "2i", 0.3148, 0.9961, 0.1647], ["H", "2i", 0.3139, 0.2943, 0.9033], ["H", "2i", 0.3976, 0.155, 0.3307], ["H", "2i", 0.4372, 0.2593, 0.155], ["H", "2i", 0.3915, 0.5101, 0.1343], ["H", "2i", 0.3867, 0.8263, 0.4136], ["H", "2i", 0.4094, 0.666, 0.4484], ["O", "2i", 0.1271, 0.0579, 0.2573], ["O", "2i", 0.2137, 0.9141, 0.3545], ["O", "2i", 0.3586, 0.0965, 0.6526], ["N", "2i", 0.3212, 0.5173, 0.5265], ["N", "2i", 0.4555, 0.755, 0.4183], ["Cl", "2i", 0.3004, 0.9232, 0.8412]], "relaxed_in": "r²SCAN+rVV10", "starting_structure": "a measured one from the Crystallography Open Database"}, "values": {"host_band_gap_eV": 5.26, "stable_charges": [0, -1], "further_charges_may_be_stable": true, "transition_levels": [{"charges": "0/-1", "above_valence_band_eV": 3.5, "below_conduction_band_eV": 1.76}]}, "ground_state": {"method": "r²SCAN+rVV10", "program": "our DFT code", "energy_above_hull_meV_per_atom": 246, "magnetic_order": "none"}, "notes_on_the_results": {"notes": ["VASP then ran DD-RSH-CAM on three of the defect's structures and on the perfect cell, with the atoms held. Those are the states that were stable in r²SCAN or might become so, and the hybrid hasn't tested any other charge. The valence-band top is the perfect cell's highest level, moved by r²SCAN's step from its k-point to the true top, and the gap of 5.3 eV is DD-RSH-CAM's by our DFT code. DD-RSH-CAM's share of exact exchange falls from 100% at short range to 36% at long range, which is the inverse of the crystal's electronic permittivity, and is half way between at 0.4 Å.", "A charge of +1 isn't counted, since its last carriers may belong to the host, and stay near the defect only in so small a cell. But it may be a real state of the defect.", "As the Fermi level rises through the gap, the defect's charge seems to go from +1 to 0, then −1. (+1/0) isn't settled, and came out 0.22 eV above the valence-band top and 5.04 eV below the conduction-band bottom. (0/−1) lies 3.50 eV above the valence-band top and 1.76 eV below the conduction-band bottom.", "Counting from the valence-band top, the study from r²SCAN+rVV10's energies, in HSE06's gap of 3.5 eV, has (0/−1) at 2.35 eV. That puts (0/−1) 1.13 eV below HSE06's conduction-band bottom.", "At a charge of +1, its nearest C (at first 1.81 Å away) moves about 0.5 Å outwards. At a charge of 0, with one unpaired electron and 77% of the atoms' spin on three C, its nearest C (at first 1.81 Å away) moves about 0.25 Å outwards. At a charge of −1, its nearest C (at first 1.81 Å away) moves about 0.05 Å outwards.", "At a charge of −1, DD-RSH-CAM leaves a force of 1.2 eV/Å, net of any in the perfect cell, on an atom, so that state might gain up to some tenths of an eV by relaxing.", "The remaining notes are on the crystal's structure and ground state.", "The crystal's relaxation moved far from the starting structure.", "Its volume ends 8% smaller than in the measured structure from which it began. The calculation leaves out thermal and zero-point expansion."]}, "run_times": {"this_property": ["Our DFT code, r²SCAN DFPT permittivity and Born charges with their ground state (80 atoms, 36 k-points, further k-points of its own for the field's response): 85 s on 16 vCPUs (Intel Xeon).", "Our DFT code, RPA@r²SCAN dielectric matrix at one q-point with its ground state (80 atoms, 1 k-point, 3,126 empty bands, 100 eV screening cutoff): 2.2 min on 16 vCPUs (Intel Xeon).", "Our DFT code, DD-RSH-CAM single point (80 atoms, 12 k-points): 5.7 min on 32 vCPUs (Intel Xeon).", "Our DFT code, DD-RSH-CAM's screened stand-in single point with band energies (80 atoms, 12 k-points, bands at 3 k-points): 8.7 min on 32 vCPUs (Intel Xeon).", "Our DFT code, r²SCAN single point, 2 runs (80 atoms): 20 s (60 k-points) and 29 s (12 k-points) on 16 vCPUs.", "Our DFT code, r²SCAN single point with band energies, 3 runs (80 atoms): from 35 s (12 k-points, bands at 81 k-points) to 62 s (12 k-points, bands at 70 k-points) on 16 vCPUs, summing to 2.5 min.", "Our DFT code, HSE06 single point with band energies (80 atoms, 12 k-points, bands at 4 k-points): 6.3 min on 32 vCPUs (Intel Xeon).", "Our DFT code, r²SCAN DFPT Γ-point phonons, permittivity and Born charges with their ground state (80 atoms, 36 k-points, further k-points of its own for the field's response): 36 min on 16 vCPUs (Intel Xeon).", "pydefect, finite-size charge corrections, 9 runs: 2 to 3 s each on 4 vCPUs (AMD EPYC), summing to 25 s.", "Its runs, timed or not, include those on the perfect crystal, and the semilocal search for the defect's structures."]}}